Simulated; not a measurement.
{"formula": "CsSnI3", "space_group": "Pnma", "property": "relaxed structure and ground state", "method": {"name": "r²SCAN", "program": "dft", "spin_orbit_shift_from": {"band gap": "r²SCAN+SOC", "formation energy": "r²SCAN+SOC"}, "in_general": "The crystal is relaxed with density functional theory in a plane-wave PAW code, using r²SCAN, a meta-GGA functional, with spin. DFT starts from a learned potential's guess (PET-MAD or PET-OMat) where that lies near the starting structure, and from the starting structure too where the guess goes far. A few collinear magnetic orders are tried wherever a moment survives, and the relaxation keeps the starting symmetry unless such an order lowers it. All this is at 0 K, for perfectly ordered crystals, without zero-point energy, spin–orbit coupling, a Hubbard U or long-range dispersion forces.", "caveats": ["The edges weren't searched for, so the gap with spin–orbit coupling may be narrower.", "Two forms have this group. This is the yellow one, and the black perovskite is calculated apart."]}, "values": {"volume_Å3_per_atom": 45.45, "density_g_per_cm3": 4.62, "formation_energy_eV_per_atom": -1.069, "cohesive_energy_eV_per_atom": 2.61, "band_gap_eV": 2.36, "least_direct_gap_eV": 2.45, "formation_energy_with_spin_orbit_eV_per_atom": -1.052, "band_gap_with_spin_orbit_eV": 2.21, "magnetic_order": "none"}, "structure": {"cell": {"a": 10.611, "b": 4.774, "c": 17.947}, "sites": [["Cs", "4c", 0.0842, 0.25, 0.1696], ["Sn", "4c", 0.3423, 0.25, 0.9381], ["I", "4c", 0.206, 0.25, 0.792], ["I", "4c", 0.333, 0.25, 0.499], ["I", "4c", 0.4726, 0.25, 0.1158]], "relaxed_in": "r²SCAN", "starting_structure": "a measured one from the Crystallography Open Database", "before_relaxation": {"space_group": "Pnma", "cell": {"a": 10.349, "b": 4.763, "c": 17.684}, "sites": [["Cs", "4c", 0.0862, 0.25, 0.1696], ["Sn", "4c", 0.343, 0.25, 0.937], ["I", "4c", 0.204, 0.25, 0.7913], ["I", "4c", 0.3334, 0.25, 0.4993], ["I", "4c", 0.4694, 0.25, 0.1182]]}}, "measured": ["Measured at 300 K: a = 10.349 Å, b = 4.763 Å and c = 17.684 Å (Chung et al., Journal of the American Chemical Society, 2012; COD 4117956). The relaxed volume is 4.3% larger. In the measured cell, the relaxed fractional coordinates put every atom within 0.06 Å of its measured place."], "notes_on_the_results": {"notes": ["Relaxed CsSnI₃: space group Pnma, 20 atoms in the primitive cell, 45.45 Å³ per atom, 4.62 g/cm³", "Neighbours: Cs has 9 I at 3.93 to 4.23 Å. Sn has 6 I at 3.00 to 3.48 Å [SnI₆ octahedron, uneven bonds, angles 85 to 96°]. I1 has 1 Sn at 3.00 Å and 4 Cs (2 at 3.93 and 2 at 3.96 Å). I2 has 2 Sn at 3.22 Å (96° apart) and 3 Cs (2 at 3.98 and 1 at 4.03 Å). I3 has 3 Sn (2 at 3.24 and 1 at 3.48 Å) and 2 Cs at 4.03 and 4.23 Å.", "Formation energy: −1.069 eV per atom, from bcc Cs (space group Im-3m), grey Sn (space group Fd-3m) and solid I₂ (space group Cmce).", "Magnetism: no moments survive from a start with parallel spins.", "Band gap (r²SCAN): 2.36 eV, indirect, from a point near k = (0, 0.17, 0) to the zone-boundary point k = (0.5, 0, 0.5). The least direct gap is 2.45 eV, at a point near k = (0.34, 0, 0). Here k is in the reciprocal axes of the conventional cell.", "Band gap in r²SCAN, with spin–orbit coupling: 2.21 eV, against 2.36 eV without it. The edges weren't searched for, so the gap with it may be narrower. With it the least direct gap is 2.27 eV.", "In r²SCAN the coupling raises the formation energy by 0.017 eV per atom, to −1.052."]}, "run_times": {"this_calculation": ["r²SCAN single point, 2 runs (20 atoms): 13 s (8 k-points) and 85 s (12 k-points, spin-polarised) on 4 vCPUs.", "r²SCAN relaxation, 2 runs (20 atoms): 18 s (48 k-points, 2 steps) and 26 s (12 k-points, 7 steps) on 16 vCPUs (Intel Xeon).", "r²SCAN single point with band energies, 2 runs (20 atoms, 12 k-points): 11 s (bands at 19 k-points) and 30 s (bands at 38 k-points) on 16 vCPUs (AMD EPYC).", "r²SCAN single point with band energies (20 atoms, 12 k-points, bands at 7 k-points): 40 s on 4 vCPUs (Intel Xeon).", "r²SCAN+SOC single point with band energies (20 atoms, 8 k-points, bands at 13 k-points): 31 s on 16 vCPUs (AMD EPYC).", "Together these used 40 vCPU-minutes."]}}